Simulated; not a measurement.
{"formula": "Bi2Sn2O7", "space_group": "Cc", "property": "band gap under pressure", "method": {"name": "r²SCAN, from cells of slightly less and more volume with the shape and atoms relaxed, at 0 K", "program": "dft", "known_error": "In our tests of r²SCAN on nine mostly stiff crystals without moments, the gap's dE/d ln V was on average 1.0 eV from the measured one and its dE/dP 7 meV per GPa, though a soft crystal's error per GPa can be many times that."}, "notes": ["The slopes leave out spin–orbit coupling, which can change them.", "The remaining notes are on the crystal's structure and ground state.", "With spin–orbit coupling a gap in r²SCAN is usually too narrow, so it needn't be nearer the real one than the gap without."], "caution": "Some of these results are doubtful; see the notes after them.", "structure": {"cell": {"a": 13.201, "b": 7.563, "c": 13.179, "beta": 110.02}, "sites": [["Bi", "4a", 0, 0.0159, 0], ["Bi", "4a", 0.0426, 0.4739, 0.5024], ["Bi", "4a", 0.0578, 0.2458, 0.7663], ["Bi", "4a", 0.2814, 0.2075, 0.0367], ["Sn", "4a", 0.0277, 0.2474, 0.2673], ["Sn", "4a", 0.2762, 0.4955, 0.264], ["Sn", "4a", 0.2803, 0.251, 0.5205], ["Sn", "4a", 0.2811, -0.0007, 0.774], ["O", "4a", 0.1068, 0.2453, 0.9463], ["O", "4a", 0.1136, 0.4563, 0.2354], ["O", "4a", 0.1172, 0.2617, 0.432], ["O", "4a", 0.1174, 0.0389, 0.2416], ["O", "4a", 0.234, 0.2527, 0.7969], ["O", "4a", 0.2337, 0.4495, 0.6019], ["O", "4a", 0.2518, 0.045, 0.61], ["O", "4a", 0.3063, 0.2464, 0.223], ["O", "4a", 0.313, 0.0405, 0.4368], ["O", "4a", 0.323, 0.4377, 0.4277], ["O", "4a", 0.4397, 0.4476, 0.8131], ["O", "4a", 0.4408, 0.2738, 0.6073], ["O", "4a", 0.4425, 0.0571, 0.8162], ["O", "4a", 0.4777, 0.2552, 0.0673]], "relaxed_in": "r²SCAN", "starting_structure": "a calculated one from the Open Quantum Materials Database"}, "values": {"gap_slope_with_pressure_meV_per_GPa": 4.8, "gap_slope_with_log_volume_eV": -0.55, "least_direct_gap_slope_with_log_volume_eV": null, "hydrostatic_bulk_modulus_GPa": 116}, "ground_state": {"method": "r²SCAN", "program": "dft", "energy_above_hull_meV_per_atom": 0, "band_gap_eV": 3.1, "band_gap_with_spin_orbit_eV": 2.7, "magnetic_order": "none"}, "notes_on_the_results": {"notes": ["With 2% less and more volume (steps of 0.02 in ln V), and the shape and atoms relaxed, the pressure changes by +2.46 and −2.19 GPa, which is a bulk modulus of 116 GPa. Each 1% of volume changes a by 0.42%, b by 0.28% and c by 0.36%, and the angles too.", "The r²SCAN gap changes by +15 meV when squeezed and by −8 meV when stretched, so dE/d ln V is −0.55 eV and dE/dP is 4.8 meV per GPa. The two sides differ, so that slope is rough.", "The least direct gap changes by +22 meV when squeezed and by −10 meV when stretched. Those make no single slope. The squeezed side alone gives a dE/d ln V of −1.10 eV and the stretched side −0.52, and neither counts as a result.", "A slope of under 1 eV in the volume is within the method's error, so even its sign is unsure.", "The remaining notes are on the crystal's structure and ground state.", "Learned potentials relaxed some other structures of this formula and put them higher, and DFT didn't calculate them, so one may still be lower.", "The ground state's band edges weren't searched for again with spin–orbit coupling, so its gap with that may be too wide.", "Without spin–orbit coupling, a wide gap in r²SCAN of an oxide of Bi is typically within about 10% of the measured edge of absorption."]}, "run_times": {"this_property": ["r²SCAN relaxation in a fixed cell, 9 runs (44 atoms, 64 k-points): from 56 s (3 steps) to 2.1 min (6 steps) on 16 vCPUs (AMD EPYC), summing to 14 min.", "r²SCAN single point with band energies, 3 runs (44 atoms, 18 k-points, bands at 15 k-points): 17 to 22 s each on 16 vCPUs (AMD EPYC), summing to 58 s.", "Together these used 3.9 vCPU-hours."]}}